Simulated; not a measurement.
{"formula": "BaYFe4O7", "space_group": "C2", "property": "Bader charges", "method": {"name": "r²SCAN+U (U = 2.5 eV on Fe), with Bader's analysis of the density", "program": "our DFT code", "known_error": "In our tests on over 100 crystals, our DFT code's and VASP's mean charges of an element differed by 0.01 e in the median, and by about 0.3 e at most, in perchlorates, where our DFT code's match a calculation with all the electrons."}, "notes": ["Sites are numbered by element in the order of the structure's list, and are given only where an element's atoms differ by 0.05 e or more.", "A Bader charge is not an oxidation state: in a salt it's usually smaller, and in an alloy it also counts how the atoms share the space.", "Our own script averages the atoms' charges, and gives any maximum of the density on a bond between two like atoms of a non-metal or metalloid to those atoms.", "The remaining notes are on the crystal's structure and ground state.", "In our tests on oxides, the gap in r²SCAN with a U missed measured ones by 0.5 eV on average, and was about as often too wide as too narrow.", "r²SCAN+U can choose the wrong magnetic order, or give one to a crystal that really has none.", "With a U, an order of the d orbitals can distort a crystal far more than it really does."], "caution": "The crystal's structure or ground state is in some doubt; see the notes after the results.", "values": {"mean_charges_e": {"Ba": 1.58, "Y": 2.25, "Fe": 1.45, "O": -1.38}, "charges_of_unlike_sites_e": {"Fe1": 1.54, "Fe2": 1.36, "O1": -1.36, "O2": -1.41, "O3": -1.36, "O4": -1.38, "O5": -1.38}, "mean_basin_volumes_Å3": {"Ba": 24.2, "Y": 12.4, "Fe": 10.7, "O": 14.3}}, "structure": {"cell": {"a": 8.54, "b": 9.407, "c": 6.028, "beta": 132.32}, "sites": [["Ba", "2a", 0, 0, 0], ["Y", "2b", 0, 0.2525, 0.5], ["Fe", "4c", 0.0235, 0.6464, 0.7466], ["Fe", "4c", 0.2449, 0.3888, 0.2599], ["O", "2a", 0, 0.5218, 0], ["O", "2b", 0, 0.0151, 0.5], ["O", "2b", 0, 0.4977, 0.5], ["O", "4c", 0.1965, 0.7781, 0.4074], ["O", "4c", 0.2011, 0.2292, 0.0033]], "relaxed_in": "r²SCAN+U (U = 2.5 eV on Fe)", "starting_structure": "a calculated one from the Materials Project"}, "ground_state": {"method": "r²SCAN+U", "program": "our DFT code", "energy_above_hull_meV_per_atom": 48, "magnetic_order": "antiferromagnetic"}, "notes_on_the_results": {"notes": ["The remaining notes are on the crystal's structure and ground state.", "The crystal's relaxation began in space group I-4 with 13 atoms in the primitive cell, and didn't keep that symmetry.", "The lowest calculated mixture of competing phases rests on the fitted energy of Fe, with which that metal's compounds are usually off by 0.1 eV for each of its atoms, and seldom by over 0.3. Alloys and other metal-rich compounds of Fe are left out in r²SCAN+U, and one of them might lower the mixture."]}, "run_times": {"this_property": ["Our DFT code, r²SCAN+U single point with Bader charges (26 atoms, 108 k-points, spin-polarised): 99 s on 16 vCPUs (AMD EPYC)."]}}